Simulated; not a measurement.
{"material": "amorphous Si₆₄Al₂₀Zr₁₆ oxide", "family": "silicate glasses and oxynitrides", "design": {"base": "Si", "second": "Al", "second_percent": 20, "third": "Zr", "third_percent": 16, "fourth": null, "fourth_percent": 0, "nitrogen": 0}, "nominal_atomic_percent": {"Al": 6.9, "O": 65.52, "Si": 22.07, "Zr": 5.52}, "method": "One cell of this glass, which learned potentials quenched from the melt and DFT then relaxed. One cell's values scatter about the glass's. Springs kept the hot anions from pairing. So fast a quench leaves more disorder than a real glass has, and the composition may really crystallise or unmix. VASP then calculated the cells in r²SCAN+rVV10 at one k-point, without spin. A cell counts as relaxed if no force is over 0.15 eV/Å. A learned potential proposes how the ions follow a strain or a field, and directions in which it slides are pinned. That can leave one cell's modulus a fifth too high. The moduli are Voigt's averages, an upper bound. Neighbours are counted within 1.32 times the cation's usual distance to its three nearest anions, and their means are over the cations. The mean bond length averages each kind of bond's median. The formation energy is from the elements' crystals and molecules, whose runs had their own cutoff and k-meshes, with no correction. The electrons' responses are plain r²SCAN's. The spectrum is of independent electrons on a finer mesh, with the empty bands raised by HSE06's shift. Tauc's line is fitted where α is 30,000 to 200,000 per cm, and no gap is given where it ends well below the cells' lowest transitions. The index is at 633 nm, from ε∞ in a finite field, with that spectrum's dispersion.", "check_against_measurements": {"summary": "Against measurements on dense films and bulk glasses of oxides and oxynitrides, this method's mean error, and its root-mean-square error in a change, were: density 1% low and 5% (45 cases); Young's modulus 18% low and 21% (29 cases); index 1% high and 3% (34 cases); dielectric constant κ 3% low and 37% (76 cases); Tauc gap 13% low and 23% (31 cases, and 1 with no value). Over amorphous materials of all sorts, they were 1% high and 2% for 50 bond lengths, and 1% high and 13% for 53 coordination numbers. No formation energy or thermal conductivity was compared.", "properties": {"density": {"bar": "met", "least_change_taken_as_resolved": "12%"}, "Young's modulus": {"bar": "missed, with an error in a change of 21% (23% among films), against a bar of 11% and 64% for predicting no change", "least_change_taken_as_resolved": "26%"}, "refractive index": {"bar": "missed, with an error in a change of 4.1% among films, against a bar of 3.5% and 19% for predicting no change", "least_change_taken_as_resolved": "7%"}, "dielectric constant κ": {"bar": "missed, with an error in a change of 37% (45% among films), against a bar of 15% and 90% for predicting no change", "least_change_taken_as_resolved": "57%"}, "Tauc gap": {"bar": "missed, with an error in a change of 23%, against a bar of 9% and 39% for predicting no change", "least_change_taken_as_resolved": "26%"}, "mean bond length": {"bar": "missed, with an error in a change of 2.7% among films, against a bar of 2% and 22% for predicting no change", "least_change_taken_as_resolved": "4%"}, "mean coordination number": {"bar": "missed, with an error in a change of 13% (15% among films), against a bar of 10% and 69% for predicting no change", "least_change_taken_as_resolved": "17%"}}}, "atoms_in_the_cell": {"Al": 8, "O": 66, "Si": 22, "Zr": 5}, "density_g_per_cm3": 2.547, "mean_coordination": 4.143, "mean_bond_length_angstrom": 1.718, "formation_energy_ev_per_atom": -3.064, "failures": ["It gave no elastic constants. They came out unstable, which this method's noise can cause."], "structure_from_the_learned_potential": {"cubic_cell_side_angstrom": 11.531, "positions_angstrom": {"Al": [[8.966, 2.06, 8.886], [6.108, 9.922, 2.978], [2.787, 6.842, 8.48], [2.042, 1.776, 9.951], [3.835, 7.618, 4.275], [2.971, 5.978, 10.961], [9.268, 2.409, 0.259], [3.156, 8.953, 11.329]], "O": [[0.398, 7.214, 2.136], [9.043, 0.316, 8.102], [8.645, 1.182, 10.61], [8.794, 6.86, 9.213], [10.488, 11.457, 3.168], [2.837, 7.547, 10.15], [2.942, 8.572, 5.387], [0.581, 4.215, 6.87], [5.795, 3.812, 1.245], [11.244, 5.263, 9.112], [7.16, 7.978, 10.778], [6.744, 2.632, 3.601], [6.461, 3.168, 6.18], [3.449, 1.804, 3.343], [7.034, 10.564, 11.019], [1.448, 3.071, 2.163], [10.135, 2.657, 7.699], [7.622, 9.984, 3.946], [0.932, 10.214, 4.455], [5.012, 3.824, 8.345], [0.06, 11.14, 8.602], [9.591, 10.319, 10.218], [4.289, 7.018, 7.676], [4.613, 5.07, 10.794], [1.899, 0.356, 1.888], [4.85, 9.175, 11.218], [2.683, 8.319, 1.328], [5.233, 6.43, 4.723], [5.222, 1.172, 5.158], [3.395, 2.793, 10.27], [8.444, 7.351, 3.456], [1.902, 10.487, 6.829], [2.502, 0.634, 8.765], [7.336, 5.09, 2.865], [6.742, 8.966, 1.618], [3.368, 11.039, 4.672], [5.263, 11.391, 2.87], [2.275, 10.399, 11.141], [0.443, 4.152, 11.442], [9.276, 6.721, 0.336], [7.792, 0.961, 5.476], [9.837, 9.086, 2.504], [9.799, 3.26, 10.246], [6.987, 5.241, 7.521], [10.403, 6.303, 6.801], [8.982, 11.161, 1.112], [8.154, 2.97, 1.388], [7.427, 2.771, 8.632], [2.745, 6.679, 3.363], [0.939, 1.356, 4.098], [0.727, 2.886, 9.144], [0.945, 1.501, 6.936], [10.694, 2.255, 1.197], [9.665, 9.508, 7.721], [9.488, 9.06, 5.276], [11.514, 10.456, 0.878], [1.018, 1.122, 11.142], [5.537, 6.436, 1.246], [10.621, 0.161, 5.658], [10.775, 4.723, 2.166], [5.162, 8.541, 3.532], [2.278, 5.778, 0.935], [2.804, 5.161, 9.3], [7.219, 5.375, 10.977], [7.262, 7.927, 6.66], [1.323, 6.734, 7.607]], "Si": [[2.311, 10.029, 5.329], [11.27, 3.942, 10.024], [4.01, 4.047, 9.559], [0.052, 0.04, 4.349], [8.835, 8.908, 3.816], [8.51, 11.156, 11.103], [4.324, 0.58, 3.957], [10.278, 10.553, 1.869], [7.037, 3.575, 2.324], [6.542, 3.689, 7.705], [1.925, 1.673, 2.829], [1.384, 0.138, 7.769], [0.17, 2.781, 7.506], [10.062, 10.71, 8.733], [6.376, 9.153, 0.023], [0.092, 3.535, 1.417], [1.319, 11.33, 0.467], [0.148, 5.65, 7.555], [6.598, 1.992, 5.084], [8.148, 6.716, 10.687], [5.879, 5.142, 0.344], [2.031, 7.01, 1.972]], "Zr": [[9.063, 7.6, 7.409], [10.129, 6.565, 2.089], [6.416, 6.892, 2.954], [5.838, 6.588, 6.653], [8.902, 10.983, 6.041]]}}, "structure_relaxed_by_dft": {"cubic_cell_side_angstrom": 11.521, "positions_angstrom": {"Al": [[8.964, 2.053, 8.871], [6.1, 9.92, 2.979], [2.774, 6.853, 8.475], [2.051, 1.769, 9.935], [3.835, 7.605, 4.264], [2.961, 5.983, 10.955], [9.26, 2.396, 0.242], [3.14, 8.941, 11.328]], "O": [[0.38, 7.195, 2.174], [9.032, 0.308, 8.103], [8.629, 1.175, 10.591], [8.806, 6.839, 9.219], [10.467, 11.453, 3.176], [2.82, 7.552, 10.146], [2.94, 8.558, 5.373], [0.593, 4.202, 6.844], [5.783, 3.815, 1.255], [11.231, 5.244, 9.081], [7.158, 7.968, 10.772], [6.752, 2.65, 3.601], [6.459, 3.193, 6.171], [3.448, 1.814, 3.351], [7.018, 10.55, 11.012], [1.448, 3.068, 2.156], [10.136, 2.639, 7.685], [7.61, 9.969, 3.951], [0.931, 10.209, 4.44], [5.03, 3.871, 8.336], [0.06, 11.121, 8.597], [9.582, 10.306, 10.223], [4.283, 7.025, 7.682], [4.598, 5.069, 10.794], [1.902, 0.361, 1.893], [4.836, 9.148, 11.228], [2.656, 8.303, 1.33], [5.243, 6.432, 4.707], [5.228, 1.184, 5.159], [3.404, 2.79, 10.236], [8.434, 7.344, 3.481], [1.892, 10.46, 6.821], [2.509, 0.613, 8.762], [7.368, 5.104, 2.818], [6.743, 8.955, 1.624], [3.364, 11.039, 4.681], [5.262, 11.393, 2.869], [2.273, 10.394, 11.137], [0.44, 4.139, 11.423], [9.257, 6.712, 0.367], [7.8, 0.979, 5.474], [9.819, 9.082, 2.497], [9.798, 3.239, 10.225], [7.018, 5.271, 7.502], [10.387, 6.278, 6.763], [8.963, 11.156, 1.118], [8.139, 2.957, 1.361], [7.433, 2.787, 8.622], [2.749, 6.653, 3.362], [0.931, 1.362, 4.1], [0.742, 2.874, 9.123], [0.964, 1.487, 6.921], [10.682, 2.23, 1.185], [9.65, 9.478, 7.728], [9.51, 9.065, 5.27], [11.499, 10.462, 0.88], [1.022, 1.132, 11.131], [5.524, 6.442, 1.243], [10.609, 0.155, 5.675], [10.75, 4.694, 2.159], [5.149, 8.544, 3.524], [2.252, 5.763, 0.933], [2.8, 5.17, 9.292], [7.204, 5.368, 10.959], [7.254, 7.948, 6.644], [1.315, 6.73, 7.595]], "Si": [[2.306, 10.016, 5.317], [11.268, 3.927, 10.0], [4.011, 4.06, 9.543], [0.042, 0.044, 4.358], [8.836, 8.905, 3.822], [8.494, 11.145, 11.098], [4.322, 0.588, 3.963], [10.261, 10.551, 1.873], [7.043, 3.578, 2.313], [6.56, 3.717, 7.695], [1.924, 1.678, 2.837], [1.387, 0.123, 7.762], [0.181, 2.767, 7.483], [10.052, 10.685, 8.731], [6.369, 9.137, 0.027], [0.088, 3.516, 1.406], [1.317, 11.33, 0.471], [0.147, 5.637, 7.526], [6.606, 2.007, 5.083], [8.147, 6.704, 10.69], [5.867, 5.143, 0.346], [2.012, 6.989, 1.981]], "Zr": [[9.048, 7.567, 7.408], [10.102, 6.533, 2.13], [6.415, 6.901, 2.943], [5.831, 6.606, 6.645], [8.882, 10.969, 6.049]]}}, "run_times": ["melt and quench on the learned potential PET-MAD-S 1.6 (with VASP's single points, to correct its pressure), 6 runs (99 to 101 atoms): 4,527 to 10,462 s each on 4 vCPUs (AMD EPYC).", "r²SCAN+rVV10 relaxation in VASP, 6 runs (99 to 101 atoms): 376 to 581 s each on 16 vCPUs (AMD EPYC, Intel Xeon).", "r²SCAN response to a field in VASP, 4 runs (99 to 101 atoms): 885 to 2,174 s each on 16 vCPUs (AMD EPYC, Intel Xeon).", "r²SCAN response to a field in VASP (again, by damped steps, as the Born charges had missed their sum rule), 2 runs (99 to 101 atoms): 2,501 to 3,018 s each on 16 vCPUs (AMD EPYC).", "r²SCAN+rVV10 force constants in VASP, 4 runs (99 to 101 atoms): 463 to 2,223 s each on 16 vCPUs (AMD EPYC, Intel Xeon).", "r²SCAN+rVV10 elastic constants in VASP, 4 runs (99 to 101 atoms): 698 to 1,278 s each on 16 vCPUs (AMD EPYC, Intel Xeon).", "HSE06 levels in VASP, 4 runs (99 to 101 atoms): 152 to 417 s each on 16 vCPUs (AMD EPYC).", "r²SCAN optical spectrum in VASP, 4 runs (99 to 101 atoms): 502 to 948 s each on 16 vCPUs (AMD EPYC, Intel Xeon).", "r²SCAN+rVV10 elastic constants in VASP, with no result, 2 runs: 1,291 to 1,308 s each on 16 vCPUs (AMD EPYC)."]}